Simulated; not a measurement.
{"material": "amorphous SiO₂/largely crystalline HfO₂ with an oxide layer of Ta", "family": "dipole layers between amorphous silica and largely crystalline hafnia", "design": {"dopant": "Ta", "codopant": null, "share": 50}, "added_cations_1e14_per_cm2": {"Ta": 7.26}, "method": "Learned potentials made this structure. NEP89 quenched the two films, and PET-MAD relaxed them, and then, with every mass set to 25 u, melted the middle of the stack at 5000 K, held it at 3200 K for 4.5 ps, cooled it to 1400 K in 9 ps and then to 100 K, and relaxed it. r²SCAN at 500 eV (PAW, Γ point, dipole correction) then relaxed it for up to 12 steps, towards 0.12 eV/Å. Atoms tagged 0 stayed where the potentials put them, and those tagged 2 moved as one body. The undoped stacks' and crystalline oxides' values were calculated beforehand in the DFT code, with the same PAW files. A threshold shift is the vacuum step of a blank, which is the same stack with a layer of HfO₂, less this stack's.", "check_against_measurements": "This method missed its check: for six elements, differences between mean shifts were 0.32 V off, where 0.25 was allowed and predicting no change gives 0.44. That supports a large change's direction, and not its size. The other quantities are unchecked.", "limits": "There is no silicon channel, gate metal or fixed charge, and the layer was put at the interface by hand. The potentials have no explicit long-range electrostatics. PET-MAD's energies favour large dipoles more than r²SCAN's do, so it probably exaggerates differences between layers. The slab's free faces can set its gap. The melt's height is fixed by an assumed volume for each oxide, which the added thickness mostly repeats.", "note": "This is one small glass. Its step scatters from glass to glass by 0.6 to 1.2 V, depending on the layer, so only the mean of many is a prediction. A state's shares are as the DFT code divides it among the atoms, and another division would give other shares.", "zero_of_the_shifts": "The blank only adds HfO₂ to HfO₂, which should shift nothing, yet its vacuum step lies 0.26 ± 0.05 V from that of the stack with no layer, for an unknown cause. So the zero of these shifts is unsure by about that much, and those from the blank were mostly more negative than the measured ones. This layer's mean shift is negative from the blank and positive from the stack with no layer, so the calculation doesn't show which way it moves a threshold.", "threshold_shift_of_all_cells_V": {"mean": -0.119, "standard_error": 0.067, "cells": 127, "mean_from_the_stack_with_no_layer": 0.142}, "r2SCAN": {"vacuum_step_hafnia_less_silica_eV": -1.851, "slab_gap_eV": 4.034, "highest_filled_state_shares": {"O": 0.96, "Si": 0.03, "Hf": 0.0, "Ta": 0.01}, "lowest_empty_state_shares": {"O": 0.33, "Si": 0.0, "Hf": 0.14, "Ta": 0.53}, "threshold_shift_V": 0.301, "largest_force_left_eV_per_angstrom": 0.113, "dopants": {"Ta": {"effective_coordination_number": 5.08, "oxygen_bond_angstrom": 1.937, "share_of_its_oxygens_on_Si": 0.26, "share_of_its_oxygens_on_Hf": 0.6}}, "Si_O_Si_bridges": 43, "oxygens_on_one_Si": 10, "O_O_bonds": 0}, "structure_from_the_learned_potentials": {"cell_angstrom": [10.5, 10.5, 30.0], "elements": "O O Si O O O O O O O Si O O O Si Si O O Si Si O O Si Si O O Si O Si Si O Si Si Si Si Si O Si Si O Si O Si O O O O O Si O O O O O O Si O O O O O O O Si O O Si O O O O O Hf O O Hf O O O O O Hf Hf Hf O Hf O O O O Hf O O O Hf O O Hf Hf O O O O O O O Hf O O O Hf Hf Hf O O O O O O O O Hf O O O Hf Hf Hf O Hf O Hf O O Hf O O O O Hf Hf Hf O O Ta O O Ta O O O O Ta Ta O O O O Ta Ta O O O Ta O Ta O O O O O O", "tags": "0101110100101101000010010111110001110000000001010000111101111101111110002112122122111122222122111122112112122111211221212211211212222112112212211111111111111111111111111111", "positions_angstrom": [[8.918, 8.432, 8.434], [3.124, 10.308, 12.33], [9.775, 1.052, 7.201], [7.687, 10.121, 10.18], [9.665, 8.588, 10.908], [5.435, 0.741, 11.128], [4.837, 8.443, 8.032], [9.37, 7.083, 13.021], [6.283, 1.078, 8.648], [0.777, 1.049, 6.613], [5.824, 7.371, 11.246], [5.702, 6.305, 5.604], [0.778, 0.363, 11.101], [4.935, 6.708, 10.047], [7.134, 6.383, 6.476], [1.511, 10.438, 12.479], [3.78, 4.45, 5.349], [2.109, 9.531, 5.488], [1.842, 8.138, 6.33], [5.511, 2.351, 8.002], [8.641, 9.61, 13.162], [2.535, 3.349, 7.303], [4.111, 5.93, 6.0], [8.745, 3.431, 10.502], [6.579, 3.515, 7.78], [0.75, 9.071, 12.935], [0.455, 1.469, 9.982], [3.496, 5.206, 12.003], [9.767, 8.542, 12.515], [8.37, 8.668, 9.953], [4.159, 5.885, 7.624], [8.142, 3.76, 7.502], [2.794, 3.078, 8.872], [1.357, 2.675, 13.528], [2.177, 4.488, 11.407], [2.118, 6.444, 15.109], [8.94, 2.442, 6.901], [2.239, 0.499, 6.186], [9.228, 8.556, 6.844], [8.087, 7.658, 6.074], [5.133, 6.892, 8.467], [8.111, 5.044, 6.477], [3.501, 2.99, 6.038], [4.367, 2.756, 9.071], [4.866, 2.257, 6.528], [10.198, 2.716, 10.657], [2.849, 6.98, 5.681], [8.293, 4.739, 14.335], [3.508, 9.333, 8.362], [3.264, 0.193, 7.468], [6.653, 6.576, 8.018], [2.259, 8.384, 7.899], [7.292, 7.607, 10.594], [3.583, 6.183, 14.403], [2.147, 3.028, 12.147], [4.324, 10.057, 11.28], [0.204, 7.961, 6.386], [2.386, 4.325, 9.812], [7.573, 2.274, 10.648], [5.693, 6.445, 12.569], [5.178, 8.77, 11.718], [1.264, 1.056, 13.626], [8.663, 4.085, 9.013], [6.77, 0.939, 10.195], [3.545, 9.761, 9.892], [0.809, 5.284, 11.718], [4.486, 5.549, 13.214], [1.869, 1.843, 9.322], [8.673, 4.544, 11.66], [9.102, 10.183, 6.592], [2.8, 1.732, 5.256], [9.939, 0.973, 8.82], [10.36, 7.952, 24.318], [3.844, 3.114, 16.775], [8.774, 2.646, 20.989], [6.86, 2.705, 24.32], [1.528, 5.21, 21.069], [1.613, 3.998, 24.692], [3.36, 1.229, 22.93], [4.819, 8.023, 20.174], [10.358, 9.204, 22.734], [3.36, 2.703, 24.318], [5.43, 2.806, 17.882], [0.038, 8.937, 20.711], [10.104, 10.171, 19.229], [7.057, 3.804, 20.663], [8.61, 1.559, 24.744], [3.36, 6.48, 22.932], [6.861, 6.479, 22.932], [8.608, 9.248, 24.692], [8.61, 5.367, 23.219], [8.929, 7.842, 20.212], [10.361, 6.482, 22.928], [1.609, 1.557, 24.742], [1.97, 8.997, 17.185], [1.644, 2.677, 20.96], [6.679, 2.161, 19.516], [10.48, 3.814, 20.56], [3.36, 7.954, 24.319], [5.11, 1.557, 24.744], [3.553, 5.857, 19.729], [8.53, 1.197, 17.602], [10.36, 1.231, 22.932], [8.377, 10.29, 21.121], [7.371, 9.636, 18.705], [5.111, 6.807, 24.744], [1.952, 1.46, 19.37], [6.859, 9.203, 22.736], [10.359, 3.954, 22.738], [2.803, 10.115, 18.799], [6.742, 8.887, 20.571], [9.299, 8.994, 17.717], [6.861, 7.952, 24.319], [5.211, 4.548, 21.072], [0.584, 7.903, 18.086], [5.106, 3.998, 24.693], [8.607, 3.999, 24.694], [6.699, 6.954, 19.519], [6.86, 1.23, 22.932], [5.178, 10.25, 21.08], [8.612, 6.807, 24.744], [5.11, 0.117, 23.219], [8.588, 5.211, 21.095], [10.391, 2.199, 19.086], [3.36, 3.954, 22.734], [3.276, 4.016, 20.585], [8.547, 1.179, 19.634], [1.609, 0.118, 23.217], [1.695, 1.645, 17.324], [5.11, 5.368, 23.22], [5.109, 9.248, 24.692], [8.609, 0.118, 23.219], [6.86, 3.952, 22.736], [1.96, 4.108, 18.686], [3.359, 9.278, 20.596], [1.608, 9.248, 24.69], [5.45, 8.179, 17.243], [6.166, 10.342, 15.084], [3.36, 9.202, 22.735], [10.36, 2.703, 24.32], [1.706, 6.251, 18.994], [1.609, 5.368, 23.22], [1.609, 6.807, 24.744], [10.293, 5.419, 19.16], [6.922, 3.551, 14.498], [7.624, 4.518, 18.826], [7.292, 1.877, 13.688], [7.962, 0.235, 14.471], [1.721, 7.877, 20.472], [0.847, 5.894, 14.297], [8.613, 7.105, 17.53], [0.273, 10.082, 16.707], [4.913, 6.713, 18.594], [6.285, 9.801, 16.943], [0.046, 3.382, 16.517], [2.061, 5.592, 16.56], [3.14, 7.504, 18.032], [1.613, 10.482, 21.06], [8.492, 6.142, 19.113], [10.214, 1.6, 16.867], [9.398, 1.213, 15.151], [2.155, 3.225, 14.819], [10.423, 3.392, 13.513], [9.919, 5.214, 13.072], [2.097, 8.022, 15.495], [2.067, 3.627, 16.691], [5.254, 5.015, 17.99], [5.343, 0.749, 17.54], [5.316, 4.271, 13.835], [6.654, 3.11, 16.258], [8.141, 9.502, 16.119], [3.806, 2.394, 19.444]]}, "structure_after_r2SCAN": {"cell_angstrom": [10.5, 10.5, 30.0], "elements": "O O Si O O O O O O O Si O O O Si Si O O Si Si O O Si Si O O Si O Si Si O Si Si Si Si Si O Si Si O Si O Si O O O O O Si O O O O O O Si O O O O O O O Si O O Si O O O O O Hf O O Hf O O O O O Hf Hf Hf O Hf O O O O Hf O O O Hf O O Hf Hf O O O O O O O Hf O O O Hf Hf Hf O O O O O O O O Hf O O O Hf Hf Hf O Hf O Hf O O Hf O O O O Hf Hf Hf O O Ta O O Ta O O O O Ta Ta O O O O Ta Ta O O O Ta O Ta O O O O O O", "tags": "0101110100101101000010010111110001110000000001010000111101111101111110002112122122111122222122111122112112122111211221212211211212222112112212211111111111111111111111111111", "positions_angstrom": [[8.918, 8.432, 8.434], [3.199, 10.322, 12.324], [9.775, 1.052, 7.201], [7.744, 10.138, 10.19], [9.717, 8.555, 10.886], [5.485, 0.732, 11.125], [4.837, 8.443, 8.032], [9.525, 7.041, 13.032], [6.283, 1.078, 8.648], [0.777, 1.049, 6.613], [5.864, 7.362, 11.236], [5.702, 6.305, 5.604], [0.82, 0.345, 11.088], [4.959, 6.706, 10.05], [7.134, 6.383, 6.476], [1.587, 10.419, 12.447], [3.78, 4.45, 5.349], [2.109, 9.531, 5.488], [1.842, 8.138, 6.33], [5.511, 2.351, 8.002], [8.795, 9.552, 13.161], [2.535, 3.349, 7.303], [4.111, 5.93, 6.0], [8.784, 3.432, 10.504], [6.579, 3.515, 7.78], [0.879, 9.019, 12.878], [0.47, 1.453, 9.976], [3.641, 5.121, 11.981], [9.892, 8.49, 12.484], [8.405, 8.675, 9.956], [4.159, 5.885, 7.624], [8.142, 3.76, 7.502], [2.794, 3.078, 8.872], [1.508, 2.631, 13.544], [2.285, 4.453, 11.414], [2.306, 6.304, 15.147], [8.94, 2.442, 6.901], [2.239, 0.499, 6.186], [9.228, 8.556, 6.844], [8.087, 7.658, 6.074], [5.133, 6.892, 8.467], [8.111, 5.044, 6.477], [3.501, 2.99, 6.038], [4.367, 2.756, 9.071], [4.866, 2.257, 6.528], [10.228, 2.701, 10.66], [2.849, 6.98, 5.681], [8.462, 4.703, 14.382], [3.508, 9.333, 8.362], [3.264, 0.193, 7.468], [6.653, 6.576, 8.018], [2.259, 8.384, 7.899], [7.329, 7.615, 10.59], [3.741, 6.028, 14.402], [2.252, 2.988, 12.139], [4.378, 10.049, 11.262], [0.204, 7.961, 6.386], [2.41, 4.329, 9.81], [7.597, 2.291, 10.644], [5.79, 6.424, 12.555], [5.207, 8.751, 11.714], [1.35, 1.02, 13.607], [8.663, 4.085, 9.013], [6.808, 0.948, 10.186], [3.57, 9.763, 9.89], [0.938, 5.268, 11.764], [4.641, 5.453, 13.187], [1.878, 1.84, 9.316], [8.771, 4.514, 11.702], [9.102, 10.183, 6.592], [2.8, 1.732, 5.256], [9.939, 0.973, 8.82], [10.646, 7.742, 24.357], [4.104, 2.944, 16.813], [9.042, 2.466, 21.033], [7.146, 2.494, 24.36], [1.8, 5.022, 21.11], [1.899, 3.787, 24.732], [3.646, 1.019, 22.97], [5.09, 7.777, 20.31], [10.644, 8.993, 22.774], [3.646, 2.493, 24.358], [5.715, 2.689, 17.892], [0.301, 8.795, 20.741], [10.372, 10.015, 19.242], [7.333, 3.633, 20.701], [8.896, 1.348, 24.784], [3.646, 6.27, 22.972], [7.147, 6.269, 22.972], [8.894, 9.037, 24.732], [8.896, 5.156, 23.259], [9.259, 7.66, 20.165], [10.647, 6.271, 22.968], [1.895, 1.346, 24.782], [2.244, 8.864, 17.222], [1.925, 2.499, 20.996], [6.936, 2.006, 19.572], [10.756, 3.628, 20.595], [3.646, 7.743, 24.359], [5.396, 1.347, 24.783], [3.809, 5.671, 19.742], [8.758, 1.112, 17.653], [10.645, 1.02, 22.971], [8.694, 10.082, 21.163], [7.65, 9.499, 18.766], [5.396, 6.597, 24.784], [2.241, 1.302, 19.4], [7.145, 8.992, 22.775], [10.645, 3.744, 22.777], [3.089, 9.959, 18.853], [7.003, 8.709, 20.613], [9.571, 8.798, 17.751], [7.147, 7.742, 24.359], [5.493, 4.402, 21.112], [0.868, 7.743, 18.104], [5.392, 3.787, 24.732], [8.892, 3.789, 24.734], [6.991, 6.808, 19.546], [7.146, 1.02, 22.972], [5.456, 10.047, 21.104], [8.898, 6.596, 24.784], [5.396, -0.094, 23.259], [8.867, 5.032, 21.127], [10.665, 2.021, 19.134], [3.646, 3.743, 22.774], [3.555, 3.849, 20.623], [8.803, 1.008, 19.678], [1.895, -0.093, 23.256], [1.966, 1.486, 17.358], [5.396, 5.157, 23.259], [5.395, 9.037, 24.732], [8.894, -0.092, 23.259], [7.146, 3.742, 22.776], [2.206, 3.93, 18.71], [3.62, 9.06, 20.622], [1.894, 9.037, 24.73], [5.723, 8.045, 17.315], [6.402, 10.231, 15.143], [3.646, 8.991, 22.774], [10.646, 2.493, 24.36], [1.968, 6.082, 19.016], [1.895, 5.157, 23.259], [1.895, 6.596, 24.784], [10.565, 5.239, 19.19], [7.116, 3.483, 14.47], [7.889, 4.336, 18.853], [7.541, 1.799, 13.707], [8.172, 0.155, 14.506], [1.97, 7.705, 20.506], [0.987, 5.827, 14.369], [8.888, 6.91, 17.521], [0.527, 9.923, 16.756], [5.182, 6.574, 18.653], [6.558, 9.667, 16.995], [0.313, 3.207, 16.558], [2.306, 5.436, 16.591], [3.413, 7.381, 18.104], [1.901, 10.296, 21.104], [8.773, 5.961, 19.112], [10.462, 1.431, 16.924], [9.632, 1.074, 15.215], [2.372, 3.124, 14.822], [10.582, 3.362, 13.558], [10.055, 5.171, 13.11], [2.348, 7.876, 15.55], [2.325, 3.467, 16.719], [5.525, 4.892, 18.013], [5.646, 0.635, 17.583], [5.516, 4.189, 13.772], [6.859, 3.023, 16.227], [8.395, 9.399, 16.182], [4.083, 2.252, 19.473]]}, "run_times": ["melt and quench of 2 cells with the learned potential PET-MAD, 64 runs (172 atoms): 2,169 to 5,211 s each on 4 vCPUs (AMD EPYC, Intel Xeon).", "r²SCAN relaxation, 128 runs (172 atoms): 123 to 933 s each on 16 vCPUs (AMD EPYC, Intel Xeon).", "HSE06 single point, 4 runs (172 atoms): 501 to 856 s each on 16 vCPUs (AMD EPYC, Intel Xeon)."]}